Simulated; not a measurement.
{"formula": "Ra2NiNpO6", "space_group": "Fm-3m", "property": "refractive index and optical absorption", "method": {"name": "r²SCAN+U by independent particles, moved to HSE06's gap, without excitons, local fields, phonons or spin–orbit coupling", "program": "dft", "known_error": "We have no test on magnets, and in our tests on 54 other crystals with direct gaps over 1.2 eV, it missed the refractive index measured below the gap by 3% on average."}, "notes": ["In a magnet one shift for all transitions is crude, and those within an ion's own shell, which colour many such crystals, are missing. With Np, spin–orbit coupling could lower the edge by anything from almost nothing to about 1.2 eV, and no value from this spectrum is corrected for that. If p, d or f levels of Np form a band edge, spin–orbit coupling mixes them, which can brighten a weak or forbidden transition, though not one that parity forbids. r²SCAN+U misplaces the f levels of Np, so the transitions from or to them are unreliable.", "Spin–orbit coupling, which is left out, splits a partly filled f shell, and may change the gap and this spectrum markedly.", "The onsets share the error of HSE06's gap. We have no test on such magnets, and in our tests on four magnetic dioxides of actinides HSE06 missed the measured gap by 0.3 eV on average.", "The remaining notes are on the crystal's structure and ground state.", "Nearly all the compounds of Ra from which the hull is built are copies of like elements' compounds, so a missing competing phase is likelier than usual.", "A partly filled 5f shell has several states in r²SCAN, and a calculation can end in one that is up to 0.1 eV per atom above the lowest, with another gap and another ranking of the magnetic orders.", "The ground state's moments on neptunium are the spins alone, without the orbital moments that spin–orbit coupling brings. The real moments on neptunium, and their order, may be quite different, or they may vanish.", "r²SCAN puts the filled 5f levels of neptunium too high and the empty ones too low, so the real gap may be much wider than r²SCAN's, as it was by 1.5 to 2 eV in our tests of three dioxides.", "With spin–orbit coupling a gap in r²SCAN+U is usually too narrow, so it needn't be nearer the real one than the gap without.", "r²SCAN+U can choose the wrong magnetic order, or give one to a crystal that really has none."], "structure": {"cell": {"a": 8.422}, "sites": [["Ra", "8c", 0.25, 0.25, 0.25], ["Ni", "4a", 0, 0, 0], ["Np", "4b", 0.5, 0.5, 0.5], ["O", "24e", 0.2533, 0, 0]], "relaxed_in": "r²SCAN+U (U = 2.4 eV on Ni)", "starting_structure": "a guess, made by putting other elements into another crystal's structure, with its cell estimated from like compounds, by learned potentials and a fit to DFT's volumes"}, "values": {"refractive_index_at_long_wavelengths": 2.2, "electronic_permittivity": 4.85, "refractive_index_at_589_nm": 2.29, "abbe_number": 19, "onset_of_direct_absorption_at_1_per_μm_eV": 3.68, "onset_above_band_gap_eV": 0.26, "onset_of_direct_absorption_at_10_per_μm_eV": 4.14, "direct_absorption_at_589_nm_per_μm": 0, "efficiency_of_an_ideal_solar_cell_0.5_μm_thick_by_direct_absorption_percent": 0.7}, "ground_state": {"method": "r²SCAN+U", "program": "dft", "energy_above_hull_meV_per_atom": 0, "magnetic_order": "ferromagnetic"}, "notes_on_the_results": {"notes": ["Every transition is moved up by 1.08 eV, which makes the least direct gap 3.42 eV, as in HSE06. That is also its band gap.", "The transition across r²SCAN+U's least direct gap, at L, is forbidden or nearly so: its Kane energy 2|p|²/m is under 0.01 eV. The first transition at that point whose mean Kane energy is 1 eV or more lies 2.29 eV higher.", "Up to 10 eV, the mean ε₂, smoothed by 0.1 eV, has peaks of 6.7 at 4.6 eV, 4.4 at 6.2 eV and 2.8 at 7.9 eV."]}, "run_times": {"this_property": ["HSE06 single point with band energies, 2 runs (10 atoms, 4×4×4 k-mesh, bands at 1 k-point, spin-polarised): 87 s to 1.7 min each on 16 vCPUs (Intel Xeon).", "PBEsol+U single point, 2 runs (10 atoms, 16 k-points, spin-polarised): 5 to 6 s each on 4 vCPUs (Intel Xeon).", "PBEsol+U search for the lowest filling of the orbitals (10 atoms, 16 k-points, spin-polarised, light settings): 46 s on 4 vCPUs (Intel Xeon).", "r²SCAN+U single point with independent-particle optics, 2 runs (10 atoms, 432 k-points, spin-polarised): 32 s (1 k-point for the optics, 43 empty bands) and 6.9 min (59 empty bands, k·p interpolation between the k-points) on 4 vCPUs (Intel Xeon).", "Together these used 85 vCPU-minutes."]}}